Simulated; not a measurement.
{"formula": "Dy2Co7B3", "space_group": "P6/mmm", "property": "Bader charges", "method": {"name": "r²SCAN, with Bader's analysis of the density", "program": "our DFT code", "known_error": "In our tests on ten compounds of lanthanides with 4f in the core, our DFT code's charge on the lanthanide was 0.03 to 0.08 e higher than VASP's, and no other element's differed by more."}, "notes": ["Sites are numbered by element in the order of the structure's list, and are given only where an element's atoms differ by 0.05 e or more.", "A Bader charge is not an oxidation state: in a salt it's usually smaller, and in an alloy it also counts how the atoms share the space.", "Our own script averages the atoms' charges, and gives any maximum of the density on a bond between two like atoms of a non-metal or metalloid to those atoms.", "Electrons between the atoms, as in an electride, count as an atom's unless the density has a maximum there.", "The remaining notes are on the crystal's structure and ground state.", "Dy is calculated as trivalent, with its 4f electrons held in the core, so their moment and levels are left out. Its PAW file is pslibrary's, regenerated with an added f projector that was set by agreement with VASP.", "r²SCAN puts the magnetic metals Cr, Fe and Co too low in energy beside many of their compounds, so one that has been made can seem unstable, most of all where that element is among its competing phases.", "r²SCAN can give a metal moments that are too large, or that the real one lacks, and can choose the wrong order."], "values": {"mean_charges_e": {"Dy": 1.52, "Co": -0.22, "B": -0.49}, "charges_of_unlike_sites_e": {"Co1": -0.23, "Co2": -0.25, "Co3": -0.2}, "mean_basin_volumes_Å3": {"Dy": 14.5, "Co": 11.9, "B": 8.3}}, "structure": {"cell": {"a": 5.02, "c": 12.584}, "sites": [["Dy", "1a", 0, 0, 0], ["Dy", "1b", 0, 0, 0.5], ["Dy", "2e", 0, 0, 0.2638], ["Co", "2c", "1/3", "2/3", 0], ["Co", "6i", 0.5, 0, 0.1534], ["Co", "6i", 0.5, 0, 0.3851], ["B", "2d", "1/3", "2/3", 0.5], ["B", "4h", "1/3", "2/3", 0.2706]], "relaxed_in": "r²SCAN", "starting_structure": "a measured one from the Crystallography Open Database"}, "ground_state": {"method": "r²SCAN", "program": "our DFT code", "energy_above_hull_meV_per_atom": 33, "magnetic_order_without_4f_moments": "ferromagnetic"}, "run_times": {"this_property": ["Our DFT code, r²SCAN single point with Bader charges (24 atoms, 400 k-points, spin-polarised): 67 s on 16 vCPUs (AMD EPYC)."]}}